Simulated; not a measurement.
{"formula": "BaFe4Ti2O11", "space_group": "C2/c", "property": "magnetic ordering temperature, exchange couplings and magnons", "method": {"name": "r²SCAN linear response, with a classical Monte Carlo", "program": "The DFT code and UppASD 6.0.2"}, "notes": ["The spins are turned slightly, with all the electrons free to relax, and the energy is mapped on E = −Σ J e·e over pairs of unit vectors, so a positive J favours parallel spins.", "The response leaves out the U with which the crystal was relaxed.", "The Curie–Weiss temperature is much rougher than an ordering temperature, and can have the wrong sign where couplings compete.", "A coupling's neighbours are the number of such pairs that an atom of its first site has, on average.", "With the same couplings, quantum spins S would have mean-field and Curie–Weiss temperatures (S + 1)/S times as large as these classical ones.", "An element's sites are numbered as they come in the structure.", "The remaining notes are on the crystal's structure and ground state.", "In our tests on oxides, the gap in r²SCAN with a U missed measured ones by 0.5 eV on average, and was about as often too wide as too narrow.", "r²SCAN+U can choose the wrong magnetic order, or give one to a crystal that really has none."], "structure": {"cell": {"a": 5.91, "b": 10.23, "c": 13.242, "beta": 90.33}, "sites": [["Ba", "4e", 0, 0.8341, 0.25], ["Fe", "4a", 0, 0, 0], ["Fe", "4c", 0.25, 0.25, 0], ["Fe", "8f", 0.0055, 0.4987, 0.1401], ["Ti", "4d", 0.25, 0.25, 0.5], ["Ti", "4e", 0, 0.1674, 0.25], ["O", "4e", 0, 0.3467, 0.25], ["O", "8f", 0.0081, 0.1698, 0.4117], ["O", "8f", 0.0064, 0.3257, 0.5798], ["O", "8f", 0.2332, 0.4221, 0.7513], ["O", "8f", 0.241, 0.086, 0.9205], ["O", "8f", 0.2422, 0.0897, 0.5795]], "relaxed_in": "r²SCAN+U (U = 2.5 eV on Fe and 1.4 eV on Ti)", "starting_structure": "a calculated one from the Materials Project"}, "values": {"curie_temperature_K": 331, "mean_field_temperature_K": 664, "curie_weiss_temperature_K": -789, "model_keeps_the_order": true, "magnon_bandwidth_meV": 83, "mean_spins_with_what_they_induce_μB": {"Fe1": 4.78, "Fe2": 4.78, "Fe3": 4.78}, "chief_couplings": [{"pair": "Fe3–Fe3", "distance_Å": 2.91, "neighbours": 1, "spins": "parallel", "J_meV": 5.3}, {"pair": "Fe1–Fe2", "distance_Å": 2.95, "neighbours": 2, "spins": "parallel", "J_meV": -12.4}, {"pair": "Fe2–Fe3", "distance_Å": 3.47, "neighbours": 2, "spins": "opposed", "J_meV": -52.1}, {"pair": "Fe2–Fe3", "distance_Å": 3.51, "neighbours": 2, "spins": "opposed", "J_meV": -40.2}, {"pair": "Fe1–Fe3", "distance_Å": 3.47, "neighbours": 2, "spins": "opposed", "J_meV": -52.1}, {"pair": "Fe1–Fe3", "distance_Å": 3.51, "neighbours": 2, "spins": "opposed", "J_meV": -40.6}]}, "ground_state": {"method": "r²SCAN+U", "program": "dft", "energy_above_hull_meV_per_atom": 34, "magnetic_order": "ferrimagnetic"}, "notes_on_the_results": {"notes": ["In this calculation it is an insulator. The moments on Ti2 (0.10 μB), O1 (0.13 μB), O2 (0.22 μB) and O4 (0.12 μB) count as induced, and not as spins. Induced moments are by Hirshfeld's partitioning.", "All of one atom's couplings add up to: Fe1 +160, Fe2 +158, Fe3 +184 meV. In such a sum each counts as positive where it favours this order. The model fades them out between 7 and 14 Å, and each sum is of the faded ones, though the chief couplings are given whole. In the model, parallel spins lie 188 meV per spin above this order, with the structure held.", "In the model this order is stable against every small turn, so no spiral, canting or other order lies lower.", "The magnons are from linear spin-wave theory without anisotropy, and long waves travel at 27 km/s in the fastest direction and 12 in the slowest.", "The response is on a k-mesh of 50 points, with a smearing of 0.05 eV.", "For Cr, Mn, Fe and Ni, r²SCAN's couplings are usually too strong (judging by Alaei et al., arXiv:2504.15764). Classical spins order too low, which partly hides that in the temperature.", "The remaining notes are on the crystal's structure and ground state.", "Its opposed Fe moments are equal, as in an antiferromagnet, and it counts as ferrimagnetic only because no symmetry relates their sites."]}, "run_times": {"this_property": ["r²SCAN single point (36 atoms, 42 k-points, spin-polarised, light settings): 23 s on 16 vCPUs (Intel Xeon).", "r²SCAN single point with exchange couplings (36 atoms, 50 k-points, spin-polarised): 3.2 min on 16 vCPUs (Intel Xeon).", "UppASD, classical Heisenberg Monte Carlo temperature scan with the model's ground state and spin waves (8 spins and 936 couplings per cell, supercells of some thousands of spins): 4.0 min on 2 vCPUs (AMD EPYC).", "Together these used 66 vCPU-minutes."]}}